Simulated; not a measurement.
{"formula": "Ba2Ni5Si4", "space_group": "C2/m", "property": "relaxed structure and formation energy", "method": {"name": "r²SCAN", "program": "dft", "known_error": "On alloys and other crystals with few anions or none in our tests, it missed measured formation enthalpies by 0.05 eV per atom and volumes by 1.5% on average. Its competing phases and elements may have used any of our builds. Put on one zero, their energies agreed within 0.13 meV per atom in nine of ten, but about one magnetic run in fifty ended in another state."}, "notes": ["A learned potential took the relaxation's first steps, and DFT finished it. No distortion of lower symmetry was looked for, except any that an order of spins or orbitals brings, so the crystal may be unstable against one.", "The hull is built from a list of measured and predicted phases of these elements, in the same method. Most of those were relaxed by a learned potential and then loosely by DFT, which in a few left the potential's cell as it was.", "In our tests the cohesive energies of 22 transition metals missed by 0.4 eV per atom on average, and a compound carries its elements' errors in proportion.", "The states at the Fermi level are averaged over about 0.1 eV.", "A label such as Ni1 counts that element's sites, in the structure's order.", "The formation energy is relative to bcc Ba, ferromagnetic fcc Ni and diamond Si.", "Our list of phases has no other structure of this formula, so none was compared."], "values": {"formation_energy_eV_per_atom": -0.554, "energy_above_hull_meV_per_atom": 8, "cohesive_energy_eV_per_atom": 4.74, "band_gap_eV": 0.0, "states_at_fermi_level_per_eV_per_atom": 0.48, "unenhanced_sommerfeld_coefficient_mJ_per_K2_per_mol_of_atoms": 1.13, "density_g_per_cm3": 5.62, "volume_Å3_per_atom": 18.28, "magnetic_order": "none", "dimensions_of_bonding": 3, "is_polar": false, "nearest_neighbours_Å": {"Ni–Si": 2.2, "Ni–Ni": 2.47, "Ba–Ni": 3.38}, "neighbours": {"Ba": "8 Ni at 3.38 to 3.79 Å, 8 Si at 3.40 to 3.96 Å and 3 Ba (1 at 3.83 and 2 at 3.96 Å)", "Ni1": "6 Ni (2 at 2.47 and 4 at 2.58 Å) and 6 Si (4 at 2.51 and 2 at 2.53 Å)", "Ni2": "4 Si (1 at 2.25, 1 at 2.30 and 2 at 2.34 Å), 3 Ni (1 at 2.47 and 2 at 2.63 Å) and 3 Ba (2 at 3.38 and 1 at 3.49 Å) [2 more Ni at 3.07 Å]", "Ni3": "4 Si (2 at 2.20, 1 at 2.25 and 1 at 2.28 Å), 2 Ni at 2.58 Å and 4 Ba (2 at 3.61, 1 at 3.67 and 1 at 3.71 Å) [3 more Ni at 3.07 to 3.32 Å]", "Si1": "4 Ni (2 at 2.20, 1 at 2.30 and 1 at 2.53 Å), 2 Si at 3.36 Å and 5 Ba (1 at 3.42, 2 at 3.47 and 2 at 3.58 Å)", "Si2": "7 Ni at 2.25 to 2.51 Å, 3 Si (1 at 3.08 and 2 at 3.36 Å) and 2 Ba at 3.40 Å [1 more Ba at 3.96 Å]"}, "lowest_mixture_of_other_formulas": [{"formula": "BaNi2Si2", "space_group": "Cmcm", "share_of_atoms": 0.682, "formation_energy_eV_per_atom": -0.594, "structure_is_from": "the Materials Project"}, {"formula": "BaNi2Si", "space_group": "Pmmn", "share_of_atoms": 0.182, "formation_energy_eV_per_atom": -0.467, "structure_is_from": "OQMD"}, {"formula": "Ni2Si", "space_group": "Pnma", "share_of_atoms": 0.136, "formation_energy_eV_per_atom": -0.529, "structure_is_from": "the Materials Project"}], "energy_above_that_mixture_meV_per_atom": 8}, "structure": {"cell": {"a": 12.304, "b": 3.959, "c": 9.407, "beta": 118.62}, "sites": [["Ba", "4i", 0.3251, 0, 0.356], ["Ni", "2a", 0, 0, 0], ["Ni", "4i", 0.1714, 0, 0.9331], ["Ni", "4i", 0.4539, 0, 0.8026], ["Si", "4i", 0.0252, 0, 0.2835], ["Si", "4i", 0.3634, 0, 0.9615]], "relaxed_in": "r²SCAN", "before_relaxation": {"source": "a calculated one, made by putting other elements into a structure from the Materials Project or the Crystallography Open Database and relaxing it with the learned potential PET-OMat", "space_group": "C2/m", "cell": {"a": 12.297, "b": 3.966, "c": 9.463, "beta": 118.45}, "sites": [["Ba", "4i", 0.3204, 0, 0.3556], ["Ni", "2a", 0, 0, 0], ["Ni", "4i", 0.169, 0, 0.9291], ["Ni", "4i", 0.4591, 0, 0.8016], ["Si", "4i", 0.0251, 0, 0.2926], ["Si", "4i", 0.3628, 0, 0.9574]]}}, "notes_on_the_results": {"notes": ["The relaxed crystal is itself among the listed phases, one built by analogy with a form of Ba₂Ni₅Ge₄.", "No lower state came from starting with parallel or opposed spins."]}, "run_times": {"relaxation_and_ground_state": ["The learned potential PET-OMat, first guess at the structure, which DFT may not use (11 atoms): 7 s on 4 vCPUs (Intel Xeon).", "r²SCAN single point, 12 runs: from 14 s (11 atoms, 144 k-points, light settings) to 86 s (22 atoms, 96 k-points, spin-polarised, light settings) on 4 vCPUs, summing to 7.1 min.", "r²SCAN relaxation (11 atoms, 240 k-points, 7 steps): 88 s on 4 vCPUs (Intel Xeon Platinum 8175M).", "r²SCAN single point with band energies (11 atoms, 240 k-points, bands at 315 k-points): 49 s on 4 vCPUs (Intel Xeon 6975P-C).", "Together these used 38 vCPU-minutes."]}}